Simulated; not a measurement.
{"formula": "Ca2Bi10O17", "space_group": "Cm", "property": "refractive index and optical absorption", "method": {"name": "r²SCAN+rVV10 by independent particles, moved to HSE06's gap, without excitons, local fields, phonons or spin–orbit coupling", "program": "dft", "known_error": "In our tests on 54 crystals with direct gaps over 1.2 eV, it missed the refractive index measured below the gap by 3% on average, while Abbe numbers were about a quarter too high, and absorption near the edge was often only half the measured."}, "notes": ["Local fields would lower the index and the absorption most for light polarised perpendicular to its layers. In our tests on four layered semiconductors, that index less the one within the layers was 0.2 to 0.6 too high, so a large birefringence may be half the real one, and a small one many times too small or of the wrong sign. If p, d or f levels of Bi form a band edge, spin–orbit coupling mixes them, which can brighten a weak or forbidden transition, though not one that parity forbids, and can shrink the spread between polarisations.", "The onsets share the error of HSE06's gap. In our tests on 150 semiconductors to which it gave 1 to 4 eV, HSE06 missed the measured gap by 0.3 eV on average, and was up to about 1 eV too narrow in ionic ones.", "The remaining notes are on the crystal's structure and ground state.", "The gap in r²SCAN+rVV10 is typically 20 to 30% too narrow, by our tests."], "caution": "The crystal's structure or ground state is in some doubt; see the notes after the results.", "structure": {"cell": {"a": 13.419, "b": 8.014, "c": 9.525, "beta": 103.23}, "sites": [["Ca", "2a", 0, 0, 0], ["Ca", "2a", 0.5017, 0, 0.0031], ["Bi", "2a", 0.1204, 0, 0.6908], ["Bi", "2a", 0.4016, 0, 0.3582], ["Bi", "2a", 0.621, 0, 0.682], ["Bi", "2a", 0.9223, 0, 0.3465], ["Bi", "4b", 0.1457, 0.2457, 0.3308], ["Bi", "4b", 0.2501, 0.2565, -0.0026], ["Bi", "4b", 0.3641, 0.2327, 0.6902], ["O", "2a", 0.0566, 0, 0.277], ["O", "2a", 0.1634, 0, 0.9174], ["O", "2a", 0.2762, 0, 0.6397], ["O", "2a", 0.3719, 0, 0.1427], ["O", "2a", 0.4733, 0, 0.7335], ["O", "2a", 0.6697, 0, 0.9123], ["O", "2a", 0.6761, 0, 0.3899], ["O", "2a", 0.851, 0, 0.1319], ["O", "2a", 0.9578, 0, 0.7416], ["O", "4b", 0.1002, 0.2732, 0.1129], ["O", "4b", 0.1967, 0.2575, 0.7425], ["O", "4b", 0.3959, 0.2389, 0.912], ["O", "4b", 0.4964, 0.22, 0.3883]], "relaxed_in": "r²SCAN+rVV10", "starting_structure": "a calculated one from the Materials Project"}, "values": {"refractive_index_at_long_wavelengths": 2.32, "electronic_permittivity": 5.4, "refractive_index_at_589_nm": 2.49, "refractive_index_at_589_nm_by_polarisation": {"along c": 2.44, "perpendicular to the bc plane": 2.48, "along b": 2.55}, "birefringence_at_long_wavelengths": 0.086, "birefringence_at_589_nm": 0.103, "abbe_number": null, "onset_of_direct_absorption_at_1_per_μm_eV": 2.43, "onset_above_band_gap_eV": 0.28, "onset_of_direct_absorption_at_10_per_μm_eV": 3.44, "direct_absorption_at_589_nm_per_μm": 0, "efficiency_of_an_ideal_solar_cell_0.5_μm_thick_by_direct_absorption_percent": 14.3}, "ground_state": {"method": "r²SCAN+rVV10", "program": "dft", "energy_above_hull_meV_per_atom": 92, "magnetic_order": "none"}, "notes_on_the_results": {"notes": ["Every transition is moved up by 0.60 eV, which makes the least direct gap 2.15 eV, as in HSE06. That is also its band gap, to within 0.02 eV.", "The transition across r²SCAN+rVV10's least direct gap, at Γ, is weak: its Kane energy 2|p|²/m is 0.13 eV, as a mean over polarisations. The first transition at that point whose mean Kane energy is 1 eV or more lies 1.87 eV higher.", "Some polarisation reaches 1 per μm at 2.18 eV, and at 2.56 eV all of them do, a spread of 0.38 eV. The first polarisation lies at 27° from c and the last along a, 75° apart. In between, the strongest absorption falls back to 1.5 per μm, at 2.54 eV.", "Up to 9 eV, the mean ε₂, smoothed by 0.1 eV, has a peak of 7.0 at 6.3 eV.", "The mean index rises by 0.1452 from 656 to 486 nm, for an Abbe number of 10.3, which doesn't count, since the crystal absorbs at or near those wavelengths.", "Sunlight (AM1.5G) offers 11.7 mA/cm² above the band gap of 2.14 eV, of which a film 500 nm thick on a mirror, with no reflection at its front, absorbs 8.5. With only the radiative loss of a perfect absorber with that gap, a film's efficiency would be 14.3%.", "Spin–orbit coupling, which is left out, narrows the band gap by 0.05 eV, but hardly changes the least direct one.", "The remaining notes are on the crystal's structure and ground state.", "The crystal's relaxation moved far from the starting structure.", "Started from a learned potential's guess instead, DFT relaxes the crystal into another form, with space group Cm and 17.61 Å³ per atom, which is 22 meV per atom lower, and which the energy above the hull doesn't count."]}, "run_times": {"this_property": ["HSE06 single point with band energies (29 atoms, 18 k-points, bands at 5 k-points): 49 s on 16 vCPUs (AMD EPYC).", "r²SCAN+rVV10 single point with independent-particle optics (29 atoms, 36 k-points, 246 bands, k·p interpolation between the k-points): 80 s on 16 vCPUs (Intel Xeon).", "r²SCAN+rVV10 single point with independent-particle optics (29 atoms, 36 k-points, 1 k-point for the optics, 54 empty bands): 25 s on 16 vCPUs (AMD EPYC).", "Together these used 41 vCPU-minutes."]}}